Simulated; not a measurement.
{"formula": "AgCuAl2Te4", "space_group": "I-42m", "property": "point defect", "of": {"defect": "Mg on Al's site"}, "method": {"name": "HSE06 supercell at one k-point, with the atoms held where r²SCAN+rVV10 left them after a search in PBEsol, and corrected for its size", "program": "VASP 6.6.1, with our DFT code for the band gap and the permittivities, and pydefect 0.10.1 for the correction"}, "notes": ["Charges from +1 to −1 were calculated, in a supercell of 48 atoms whose images lie 11.4 Å apart. There, at one mean-value k-point, away from Γ, VASP relaxed seven defect structures with PBEsol, and then, with r²SCAN+rVV10, the best at each charge that the defect held. A relaxation stops, often at its first step in the second functional, once it is predicted to gain under 4 meV more in the first or 8 meV in the second, and that gain is counted. One that runs out of steps may have up to 50 meV left. The size correction (after Kumagai and Oba) uses a static permittivity of 9.5 to 10.0 by axis.", "Only the nearest neighbours are listed, so longer bonds may be left out.", "The remaining notes are on the crystal's structure and ground state.", "r²SCAN+rVV10 puts Cu's and Ag's filled d levels too high, so such a compound's gap is typically 0.6 to 1.1 eV too narrow, and can close.", "With spin–orbit coupling a gap in r²SCAN+rVV10 is usually too narrow, so it needn't be nearer the real one than the gap without."], "caution": "Some of these results are doubtful; see the notes after them.", "values": {"host_band_gap_eV": 1.49, "stable_charges": [0, -1], "transition_levels": [{"charges": "0/-1", "above_valence_band_eV": null, "below_conduction_band_eV": null}]}, "structure": {"cell": {"a": 6.072, "c": 12.382}, "sites": [["Ag", "2a", 0, 0, 0], ["Cu", "2b", 0, 0, 0.5], ["Al", "4d", 0, 0.5, 0.25], ["Te", "8i", 0.2368, 0.2368, 0.3747]], "relaxed_in": "r²SCAN+rVV10", "starting_structure": "a calculated one from the Alexandria database"}, "ground_state": {"method": "r²SCAN+rVV10", "program": "our DFT code", "energy_above_hull_meV_per_atom": 22, "magnetic_order": "none"}, "notes_on_the_results": {"notes": ["VASP then ran HSE06 on two of the defect's structures and on the perfect cell, with the atoms held. Those are the states that were stable in r²SCAN or might become so, and the hybrid hasn't tested any other charge. The valence-band top is the perfect cell's highest level, moved by r²SCAN's step from its k-point to the true top, and the gap of 1.5 eV is HSE06's by our DFT code. These values leave out spin–orbit coupling, which narrows the ground state's gap by 0.17 eV.", "A carrier is widely spread in the hybrid. In so small a cell its exchange with itself and the size correction then make its level too deep, so that isn't settled. In our tests such acceptors came out 0.15 to 0.35 eV deeper than measured.", "As the Fermi level rises through the gap, the defect's charge goes from 0 to −1. (0/−1) isn't settled, and came out 0.05 eV above the valence-band top and 1.44 eV below the conduction-band bottom. No positive state was found to be stable in the gap.", "Counting from the valence-band top, the study from r²SCAN+rVV10's energies, in the same gap, has (0/−1) not settled.", "At a charge of −1, it has 4 Te at 2.76 Å, where Al had 4 Te at 2.65 Å. At a charge of 0, with one unpaired electron and 53% of the atoms' spin on five Te and two Cu, it has 4 Te at 2.76 Å, where Al had 4 Te at 2.65 Å.", "At a charge of 0 a carrier has a wide orbital, which in so small a cell gains up to 0.10 eV too much by exchange with itself, so it may be bound that much less."], "on_the_method": {"known_error": "Only two deep acceptors' levels were checked, which were 0.06 and 0.13 eV deeper than measured."}}, "run_times": {"this_property": ["Our DFT code, r²SCAN single point, 2 runs (8 atoms): 7 s (36 k-points) and 14 s (200 k-points) on 4 vCPUs (AMD EPYC).", "Our DFT code, r²SCAN single point with band energies, 2 runs (8 atoms, 36 k-points): 10 s (bands at 14 k-points) and 15 s (bands at 49 k-points) on 4 vCPUs (AMD EPYC).", "Our DFT code, HSE06 single point with band energies (8 atoms, 75 k-points, bands at 3 k-points): 83 s on 16 vCPUs (AMD EPYC).", "Our DFT code, r²SCAN single point with band energies (8 atoms, 75 k-points, bands at 4 k-points): 8 s on 4 vCPUs (AMD EPYC).", "Our DFT code, r²SCAN DFPT Γ-point phonons, permittivity and Born charges with their ground state (8 atoms, 5×5×5 k-mesh, 9×9×9 k-mesh for the density and further k-points of its own for the field's response): 2.0 min on 16 vCPUs (AMD EPYC).", "pydefect, finite-size charge corrections, 13 runs: 2 to 3 s each on 4 vCPUs (AMD EPYC), summing to 31 s.", "Its runs, timed or not, include those on the perfect crystal, and the semilocal search for the defect's structures."]}}